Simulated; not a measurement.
{"formula": "TaN", "space_group": "P-62m", "property": "electric field gradients and quadrupole couplings", "method": {"name": "r²SCAN", "program": "dft", "known_error": "In our tests on 74 crystals, 83 quadrupole couplings of various elements lay typically 10% from the measured ones, and within 25% four times in five, though small ones can be far off."}, "notes": ["The gradients are for atoms at rest. Vzz is the tensor's principal value of largest size. A coupling is the size of eQVzz/h, for the isotope's tabulated quadrupole moment Q (Stone, IAEA, INDC(NDS)-0833, 2021). A site's number counts its element's sites in the structure's order.", "Spin–orbit coupling is left out, which can move the gradients at and beside Ta. In our tests it moved some heavy elements' by next to nothing, and Bi's in Bi₂Se₃ by over half."], "caution": "Some of these results are doubtful; see the notes after them.", "values": {"sites": {"Ta1": {"Vzz_1e21_V_per_m2": 15.1, "asymmetry": 0.0, "isotope": "181Ta", "quadrupole_coupling_size_MHz": 1160, "highest_NQR_line_MHz": 249}, "Ta2": {"Vzz_1e21_V_per_m2": -20.4, "asymmetry": 0.0, "isotope": "181Ta", "quadrupole_coupling_size_MHz": 1561, "highest_NQR_line_MHz": 335}, "N": {"Vzz_1e21_V_per_m2": -1.39, "asymmetry": 0.35, "Vzz_axis": "at right angles to c (towards a neighbouring Ta)", "isotope": "14N", "quadrupole_coupling_size_MHz": 0.688, "highest_NQR_line_MHz": 0.576}}}, "structure": {"cell": {"a": 5.2, "c": 2.91}, "sites": [["Ta", "1a", 0, 0, 0], ["Ta", "2d", "1/3", "2/3", 0.5], ["N", "3f", 0.3925, 0, 0]], "relaxed_in": "r²SCAN", "starting_structure": "a measured one from the Crystallography Open Database"}, "ground_state": {"method": "r²SCAN", "program": "dft", "energy_above_hull_meV_per_atom": 0, "magnetic_order": "none"}, "notes_on_the_results": {"notes": ["By Löwdin's projections, N's p orbital along the axis of Vzz holds 1.43 electrons, and the two across it 1.40 each on average. These counts move charge from anions to cations, so they compare only between sites with like neighbours, and to about 0.03 electron. So small an imbalance says little about the gradient.", "At Ta1 and Ta2, a coarser mesh of k-points may change the gradient by up to a quarter, or by 0.04 × 10²¹ V/m² where it is small."]}, "run_times": {"this_property": ["r²SCAN single point with electric field gradients, 2 runs (6 atoms): 17 s (7,168 k-points) and 19 s (3,168 k-points) on 4 vCPUs (AMD EPYC).", "r²SCAN single point (6 atoms, 1,700 k-points): 8 s on 4 vCPUs (AMD EPYC).", "Together these used 2.9 vCPU-minutes."]}}